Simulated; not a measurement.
{"formula": "RbEuBeF6", "space_group": "P2_1/m", "property": "Bader charges", "method": {"name": "r²SCAN, with Bader's analysis of the density", "program": "our DFT code", "known_error": "In our tests on over 100 crystals, our DFT code's and VASP's mean charges of an element differed by 0.01 e in the median, and by about 0.3 e at most, in perchlorates, where our DFT code's match a calculation with all the electrons."}, "notes": ["Sites are numbered by element in the order of the structure's list, and are given only where an element's atoms differ by 0.05 e or more.", "A Bader charge is not an oxidation state: in a salt it's usually smaller, and in an alloy it also counts how the atoms share the space.", "Our own script averages the atoms' charges, and gives any maximum of the density on a bond between two like atoms of a non-metal or metalloid to those atoms.", "The remaining notes are on the crystal's structure and ground state.", "r²SCAN puts Eu's filled 4f levels too high, which narrows the gap of a compound of divalent Eu or closes it, and its volume can be 5% too small. It also binds trivalent Eu too weakly, by about 0.6 eV for each Eu atom beyond its usual error, in our test against measurement.", "Beside the open 4f shell of trivalent Ce, Eu or Yb, the gap in r²SCAN usually opens at the 4f levels, and was 4 to 8 times too narrow in our tests on five oxides.", "r²SCAN can choose the wrong magnetic order, or give one to a crystal that really has none."], "caution": "The crystal's structure or ground state is in some doubt; see the notes after the results.", "values": {"mean_charges_e": {"Rb": 0.92, "Eu": 2.35, "Be": 1.78, "F": -0.84}, "charges_of_unlike_sites_e": {"F1": -0.86, "F2": -0.87, "F3": -0.86, "F4": -0.79}, "mean_basin_volumes_Å3": {"Rb": 24.6, "Eu": 14.1, "Be": 1.3, "F": 14.7}}, "structure": {"cell": {"a": 6.481, "b": 5.94, "c": 7.253, "beta": 113.29}, "sites": [["Rb", "2e", 0.0807, 0.25, 0.218], ["Eu", "2e", 0.3898, 0.25, 0.8191], ["Be", "2e", 0.7683, 0.25, 0.5349], ["F", "2e", 0.5644, 0.25, 0.5926], ["F", "2e", 0.9883, 0.25, 0.7286], ["F", "4f", 0.2351, 0.5395, 0.593], ["F", "4f", 0.3185, 0.5021, 0.0306]], "relaxed_in": "r²SCAN", "starting_structure": "a guess, made by putting other elements into another crystal's structure, and relaxing or resizing it with learned potentials"}, "ground_state": {"method": "r²SCAN", "program": "our DFT code", "energy_above_hull_meV_per_atom": 0, "magnetic_order": "antiferromagnetic", "kind_of_order_is_decided_in_this_method": false}, "notes_on_the_results": {"notes": ["The remaining notes are on the crystal's structure and ground state.", "Its Eu has a moment of about 6 μB, which marks it as trivalent, or nearly so. The real trivalent ion has no moment in its ground state, since its orbital moment, which is left out here, cancels its spin. r²SCAN also puts its one empty majority-spin 4f level at or just above the Fermi level, which closes any real gap or makes it far too narrow.", "The magnetic order is undecided, since the lowest states are too close to rank with confidence.", "The gap depends on the order: in r²SCAN and on the same k-points, another state, with a net moment of 6.0 μB per formula unit, has a gap that is 0.06 eV narrower."]}, "run_times": {"this_property": ["Our DFT code, r²SCAN single point with Bader charges (18 atoms, 150 k-points, spin-polarised): 85 s on 16 vCPUs (Intel Xeon)."]}}